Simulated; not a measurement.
{"step": "Si3H8* → SiH3SiHSiH3* + H*", "covered_by": "Br*, 10 in the cell, or 7.4 a nm²", "face": "Mo₃Si(110)", "about": "Part of a network of reactions for the thermal atomic layer deposition of Mo3Si on itself. The slab was cut from the crystal at rev-vdW-DF2's lattice (a = 4.891 Å), and is 6.7 Å thick, with its lowest 44% of atoms held and Si outermost. In rev-vdW-DF2 it had the lowest surface energy of 15 endings of 5 low-index faces that aren't polar, each in its smallest cell, at chemical potentials midway between those of the film's equilibria with its two neighbouring solids. In rev-vdW-DF2's tests of this slab with Cl, CO and an adatom, a finer k-mesh than the energies' moved an energy of adsorption by up to 0.008 eV (0.5%), a wider cell (where the site was the same) by 0.005 eV (0.3%), and more held layers by 0.05 eV (3.1%), where the percentages are of those energies' mean size.", "method": "Plane-wave PAW DFT in our DFT code. rev-vdW-DF2 made the structures and vibrations, from starts that learned potentials proposed, and r²SCAN+rVV10, optB88-vdW and RPBE are single points on those structures. optB88-vdW is close kin to rev-vdW-DF2, so their agreement shows little. RPBE has no dispersion, so it binds large fragments too weakly, to the slab and to each other. A star marks what is adsorbed. Energies are electronic, with no zero-point energy unless they say so. PET-MAD ran with D3 dispersion. The slab is Mo48Si24, with its lowest 32 atoms held, in a cell of 1.35 nm² by 25 Å, with a dipole correction. Its k-mesh is 2×2 shifted for structures and 3×3 shifted for energies, which are extrapolated from a Gaussian smearing of 0.2 eV. Each energy had a search for lower electronic states. rev-vdW-DF2's also tested for a magnet, and the other methods have spin only where it found one. In a bond or a structure the slab's atoms are marked (s) and the layer's (l), and z is from the slab's highest atom under the layer alone. Atoms count as bonded within 1.22 times the sum of their covalent radii plus 0.1 Å, and hollows of different stacking aren't told apart. Wavenumbers are with the slab held still, so by the reduced mass the stretch of a bond to one of its atoms is too low, by up to about half where that atom is much the lighter. The layer is held still too, so the stretch of a heavy atom's bond to one of its light atoms can be several times too low. The layer's copies are spectators, and whatever the equation names is added to them. Every structure has that same count, which stay whole on the slab but are arranged anew, and its energy is taken against the layer alone, as its own search arranged it, which needn't be the lowest way. What is added can squeeze the spectators into the rest of a small cell, which can cost more than on a wide face at this coverage. Only a metal atom that is added, bare or in a complex, may bond to spectators, and not if one of its ligands is their like. Any other bond to one counts as another species, and so as another step. Whether such a layer would form, or last at a process's temperature, isn't tested here. Each reactant and product is at its lowest found, in a cell of its own with the whole layer. But Si3H8* was sought by landing the free molecule, so a lower form may lie behind a barrier. A path may pass through such a form, and the values still count from the given one.", "the_layer_alone_in_rev-vdW-DF2": {"copies_by_their_bonds": {"Br to 1 Mo and 1 Si": 6, "Br to 1 Mo": 2, "Br to 1 Si": 2}}, "search": "The learned potential PET-MAD began 18 scans and 40 guesses with the bonds half made, tried tops in 64 further arrangements of the spectators, and refined the lowest. DFT tried 4 of its lowest paths, and a lower one may exist. Moves between sites, of the spectators too, are taken to be faster than the step.", "known_errors": ["Against 15 barriers of small molecules on Ru, Rh, Ir and NiAl, derived from measurements (three are those of functionals that match molecular beams, one of them RPBE), the mean absolute error was 0.41 eV (46% of the mean size) in rev-vdW-DF2, 0.50 (55%) in r²SCAN+rVV10, 0.35 (39%) in optB88-vdW and 0.16 (18%) in RPBE. On average rev-vdW-DF2 put the 7 from the gas 0.56 eV (77%) too low, the 5 splittings on the surface 0.29 eV (31%) too low and the 3 recombinations 0.28 eV (22%) too high. In rev-vdW-DF2, 29 differences between them of over 0.2 eV (0.87 on average) were 58% off, and 86% had the right sign. So rev-vdW-DF2 missed our pass mark (0.2 eV and 25%, with differences under 50% off and 85% right in sign). RPBE met it. Trends between faces are barely tested. No measured case had a halogen, a precursor or a large ligand, or was on Mo or a silicide.", "That check is of clean faces. Among spectators only two values were checked, water's binding among O on Ru and CO's barrier to burning among O on Rh (with 0.44 of a layer, against the measured 0.5), and the mean absolute error was 0.18 eV (20% of the mean size) in rev-vdW-DF2, 0.33 (37%) in r²SCAN+rVV10, 0.18 (21%) in optB88-vdW and 0.27 (30%) in RPBE. These are too few for a pass.", "A lower arrangement may exist. A fragment that is no step's reactant has seldom had such a start.", "Of 161 random states and tops on covered faces, a search twice as long from another seed found one lower by over 0.1 eV for 29 (18%), by 1.12 eV at most, and only a higher one for 25. It found one for 1 of the 2 that had none.", "In 14 random cases with no spin in the narrower cells, VASP's r²SCAN+rVV10 gave the saddles' heights over their two ends within 0.008 eV of this program's on average (1.0% of their mean size), and 0.04 eV at worst."], "outcome": "The top is a saddle that was converged on DFT's forces, with a negative curvature along its mode. DFT relaxations from its two sides gave the structures before and after it. Those could stop at 0.05 eV/Å, so either may be a shelf and no true minimum.", "top_above_the_reactants_eV": {"covered": {"rev-vdW-DF2": 0.97, "r²SCAN+rVV10": 1.06, "optB88-vdW": 1.28, "RPBE": 2.27, "range": "1.30 eV, 93% of their mean size (0.31 eV without RPBE)"}, "clean": {"rev-vdW-DF2": 0.43, "r²SCAN+rVV10": 0.39, "optB88-vdW": 0.49, "RPBE": 0.53}}, "top_above_the_free_molecule_eV": {"covered": {"rev-vdW-DF2": 0.58, "r²SCAN+rVV10": 0.66, "optB88-vdW": 0.74, "RPBE": 2.52, "range": "1.94 eV, 172% of their mean size (0.16 eV without RPBE)", "signs": "agree"}, "clean": {"rev-vdW-DF2": -1.73, "r²SCAN+rVV10": -1.87, "optB88-vdW": -1.46, "RPBE": -0.42}}, "top_above_the_products_eV": {"covered": {"rev-vdW-DF2": 0.31, "r²SCAN+rVV10": 0.44, "optB88-vdW": 0.36, "RPBE": 0.36, "range": "0.13 eV, 35% of their mean size (0.13 eV without RPBE)"}, "clean": {"rev-vdW-DF2": 0.62, "r²SCAN+rVV10": 0.67, "optB88-vdW": 0.59, "RPBE": 0.8}}, "reaction_energy_eV": {"covered": {"rev-vdW-DF2": 0.66, "r²SCAN+rVV10": 0.62, "optB88-vdW": 0.91, "RPBE": 1.91, "range": "1.29 eV, 126% of their mean size (0.29 eV without RPBE)", "signs": "agree"}, "clean": {"rev-vdW-DF2": -0.19, "r²SCAN+rVV10": -0.28, "optB88-vdW": -0.1, "RPBE": -0.27}}, "rise_of_the_top_from_the_clean_face_eV": {"rev-vdW-DF2": 2.31, "r²SCAN+rVV10": 2.53, "optB88-vdW": 2.2, "RPBE": 2.93, "range": "0.73 eV, 29% of their mean size (0.33 eV without RPBE)", "signs": "agree"}, "entrance": {"about": "A rough estimate of what it costs to get through the layer. PET-MAD pressed the molecule through the layer onto the slab and lifted it off in several ways, and DFT relaxed only the highest point of the lowest one or two, with the height of its centre held and springs that keep its bonds from stretching far, which can raise it. A point whose layer then moved by over 0.8 Å is passed over, so the easiest way in may be lower. It lay 1.8 Å from the slab. That is no saddle, it includes any rearranging of the layer, and the factor has no entropy. The layer moved by up to 0.3 Å in that relaxation, so a point further in may lie higher.", "above_the_free_molecule_eV": {"rev-vdW-DF2": 0.67, "r²SCAN+rVV10": 0.79, "optB88-vdW": 0.71, "RPBE": 2.41, "range": "1.74 eV, 152% of their mean size (0.12 eV without RPBE)", "signs": "agree"}, "°C": [200, 300, 400], "log10_Boltzmann_factor": {"rev-vdW-DF2": [-7.2, -5.9, -5.0], "r²SCAN+rVV10": [-8.4, -6.9, -5.9], "optB88-vdW": [-7.6, -6.2, -5.3], "RPBE": [-25.6, -21.2, -18.0], "range": [18.4, 15.3, 13.0], "range_without_RPBE": [1.2, 1.0, 0.9]}}, "rates": {"about": "By transition-state theory, at kT/h over the highest in free energy of the top and the two sides, with no tunnelling, diffusion or count of equivalent paths. Where two fragments meet, a constant is per site, and is to be multiplied by both coverages. The adsorbate's atoms vibrate harmonically on a rigid slab, with imaginary modes and those under 50 cm⁻¹ raised to that, which understates the entropy of what is loosely bound. They leave out the layer's own vibrations and the entropy of its arrangements.", "°C": [200, 300, 400], "forward": {"rev-vdW-DF2_zero_point_change_to_the_top_eV": -0.02, "rev-vdW-DF2_prefactor_over_the_top_at_300_°C_per_s": "8.2e+09", "log10_rate_constant_per_s": {"rev-vdW-DF2": [-0.1, 1.6, 2.8], "r²SCAN+rVV10": [-1.1, 0.8, 2.1], "optB88-vdW": [-3.4, -1.1, 0.5], "RPBE": [-14.0, -9.9, -7.0], "range": [13.9, 11.5, 9.8], "range_without_RPBE": [3.3, 2.7, 2.3]}}, "backward": {"rev-vdW-DF2_zero_point_change_to_the_top_eV": 0.0, "rev-vdW-DF2_prefactor_over_the_top_at_300_°C_per_s": "1.5e+12", "log10_rate_constant_per_s": {"rev-vdW-DF2": [8.8, 9.4, 9.8], "r²SCAN+rVV10": [7.5, 8.3, 8.9], "optB88-vdW": [8.3, 9.0, 9.5], "RPBE": [8.3, 9.0, 9.5], "range": [1.3, 1.1, 0.9], "range_without_RPBE": [1.3, 1.1, 0.9]}}, "from_the_gas": {"about": "Of an ideal gas that is trapped at every collision, and then either leaves or takes this step, on 15 sites a nm². It assumes a free way to where the path begins, which may be a ready hole in the layer, so the real chance may be orders of magnitude lower, as by the entrance's factor.", "collisions_per_site_and_s_at_10_Pa": [8400.0, 7600.0, 7000.0], "log10_chance_per_collision_if_the_way_in_is_free": {"rev-vdW-DF2": [-12.9, -11.7, -10.8], "r²SCAN+rVV10": [-13.7, -12.4, -11.4], "optB88-vdW": [-14.6, -13.1, -12.1], "RPBE": [-33.5, -28.7, -25.3], "range": [20.6, 17.0, 14.5], "range_without_RPBE": [1.7, 1.4, 1.3]}}}, "in_rev-vdW-DF2": {"apart": {"Si3H8*": "it lies clear of the slab", "H*": "H to 2 Mo", "SiH3SiHSiH3*": "Si to 1 Mo; H to 1 Mo; Si to 1 Si"}, "along_the_path": {"before": {"eV_against_the_top_on_the_structures_mesh": -0.18, "parting_Si5–H7_Å": 1.73, "bonded": "Si to 2 Mo and 1 Si; H to 1 Mo (×2)"}, "top": {"eV_against_the_top_on_the_structures_mesh": 0.0, "parting_Si5–H7_Å": 2.48, "bonded": "Si to 2 Mo and 2 Si; H to 1 Mo; H to 1 Mo and 1 Si; Si to 1 Si"}, "after": {"eV_against_the_top_on_the_structures_mesh": 0.0, "parting_Si5–H7_Å": 2.57, "bonded": "Si to 2 Mo and 2 Si; H to 1 Mo; H to 2 Mo and 1 Si; Si to 1 Si"}}, "at_the_top": {"bonds_to_the_slab_Å": {"Si5–Mo(s)": [2.55, 2.79], "Si5–Si(s)": [2.56, 2.93], "H6–Mo(s)": [1.88], "H7–Mo(s)": [1.79], "H7–Si(s)": [1.84], "Si8–Si(s)": [2.92]}, "own_bonds_Å": {"Si1–H2": 1.49, "Si1–H3": 1.49, "Si1–H4": 1.49, "Si1–Si5": 2.4, "Si5–H6": 1.63, "Si5–Si8": 2.42, "Si8–H9": 1.5, "Si8–H10": 1.49, "Si8–H11": 1.49}, "bader_charge_e": -0.37, "bader_charges_e": {"Si1": 2.08, "Si5": 0.29, "Si8": 1.99}, "work_function_eV": {"the_layer_alone": 5.41, "with_it": 5.25}, "wavenumbers_cm-1": "77 93 131 134 144 173 220 230 240 326 362 382 443 470 493 517 676 688 788 810 855 893 914 923 1292 1449 1569 2136 2145 2160 2170 2188 2189", "to_the_nearest_spectators_Å": ["H10–Br(l) 2.58", "H6–Br(l) 2.62", "H7–Br(l) 2.67"], "structure_Å": "Si1 0.00 0.00 3.55; H2 -1.10 0.71 4.27; H3 1.19 0.89 3.44; H4 0.34 -1.27 4.27; Si5 -0.98 -0.62 1.45; H6 -0.11 -1.96 1.10; H7 -2.44 1.13 0.47; Si8 -2.68 -1.81 2.69; H9 -1.84 -3.00 3.03; H10 -3.87 -2.31 1.95; H11 -3.03 -1.08 3.94; Mo(s) -0.32 -2.21 -0.75; Mo(s) -1.12 0.78 -0.68; Si(s) -2.74 -1.46 -0.21; Si(s) 1.33 0.02 -0.23; Si(s) -2.60 2.90 -0.01; Br(l) -6.44 -2.35 2.20; Br(l) 0.50 -4.30 2.10; Br(l) -2.07 3.13 2.20"}}, "notes": ["Si3H8* is bound differently on the clean face (Si to 1 Mo; H to 1 Mo (×3); Si to 2 Mo and 2 Si), so the two faces' values are of unlike states.", "In RPBE the reactant lies above the free molecule at this structure, so barriers and rates from that state mean little there."], "doubts": ["Some of these results are doubtful; see the notes after them."], "notes_on_the_results": {"doubts": ["On PET-MAD 7 of 56 starts of Si3H8* broke up, so it may split where it reaches the slab, as most of those starts put it in a ready hole in the layer. Its state is only the lowest that stayed whole.", "On PET-MAD 9 of 48 starts of Si3H8* on the clean face broke up, so it may split as it lands. Its state is only the lowest that stayed whole.", "On a rigid slab the saddle has no imaginary mode, so its lowest one is left out of the rates."]}, "run_times": ["a search for a fragment's layers with the learned potential PET-MAD (92 atoms): 2,892 s on 16 vCPUs (AMD EPYC).", "anneals by molecular dynamics, and relaxations with a learned potential, and not DFT (82 atoms): 86 s on one shared H100.", "relaxations with a learned potential, and not DFT (82 atoms): 2 s on one shared H100.", "rev-vdW-DF2 relaxation of a slab in our DFT code, 5 runs (82 atoms): 75 to 196 s each on 16 vCPUs (AMD EPYC).", "rev-vdW-DF2 single point on a slab in our DFT code, with a search for lower electronic states, 4 runs (82 to 93 atoms): 21 to 854 s each on 16 vCPUs (AMD EPYC, Intel Xeon).", "a search for a fragment's poses with the learned potential PET-MAD (83 atoms): 602 s on 16 vCPUs (AMD EPYC).", "a search for a step's saddles with the learned potential PET-MAD, 2 runs (83 to 93 atoms): 1,526 to 1,798 s each on 16 vCPUs (AMD EPYC, Intel Xeon).", "a search for a fragment's poses among spectators with the learned potential PET-MAD (93 atoms): 1,119 s on 16 vCPUs (AMD EPYC).", "rev-vdW-DF2 search for a saddle and its ends in our DFT code, with the learned potential PET-MAD choosing the steps (93 atoms): 1,103 s on 16 vCPUs (AMD EPYC).", "r²SCAN+rVV10 single point on a slab in our DFT code, with a search for lower electronic states, 2 runs (82 to 93 atoms): 125 to 157 s each on 16 vCPUs (AMD EPYC).", "optB88-vdW single point on a slab in our DFT code, with a search for lower electronic states, 2 runs (82 to 93 atoms): 44 to 125 s each on 16 vCPUs (AMD EPYC, Intel Xeon).", "RPBE single point on a slab in our DFT code, with a search for lower electronic states, 2 runs (82 to 93 atoms): 86 to 201 s each on 16 vCPUs (Intel Xeon).", "rev-vdW-DF2 force constants of an adsorbate by finite differences in our DFT code, 2 runs (93 atoms): 389 to 701 s each on 16 vCPUs (AMD EPYC, Intel Xeon)."]}